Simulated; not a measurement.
{"step": "CH3C(CH2)O* → CH3C(CH)O* + H*", "face": "Ru(0001)", "about": "Part of a network of reactions for the thermal atomic layer deposition of Ru on itself. The slab was cut from the crystal at rev-vdW-DF2's lattice (a = 2.711, c = 4.276 Å), and is 6.4 Å thick, with its lowest 50% of atoms held. In rev-vdW-DF2's tests of this slab with Cl, CO and an adatom, a finer k-mesh than the energies' moved an energy of adsorption by up to 0.01 eV (0.5%), a wider cell (where the site was the same) by 0.01 eV (0.6%), and more held layers by 0.07 eV (3.3%), where the percentages are of those energies' mean size.", "method": "Plane-wave PAW DFT in our DFT code. rev-vdW-DF2 made the structures and vibrations, from starts that learned potentials proposed, and r²SCAN+rVV10, optB88-vdW and RPBE are single points on those structures. optB88-vdW is close kin to rev-vdW-DF2, so their agreement shows little, and RPBE has no dispersion, so it binds large fragments too weakly. A star marks what is adsorbed. Each fragment is alone in its cell on a clean face, where a film that grows is crowded and rough. Energies are electronic, with no zero-point energy unless they say so. The slab is Ru64, with its lowest 32 atoms held, in a cell of 1.02 nm² by 25 Å, with a dipole correction. Its k-mesh is 2×2 shifted for structures and 3×3 shifted for energies, which are extrapolated from a Gaussian smearing of 0.2 eV. Each energy had a search for lower electronic states. rev-vdW-DF2's also tested for a magnet, and the other methods have spin only where it found one. Wavenumbers are with the slab held still, so by the reduced mass the stretch of a bond to one of its atoms is too low, by up to about half where that atom is much the lighter. Reactants and products are each at their lowest found, and apart, from runs that aren't among those timed here. Atoms count as bonded within 1.22 times the sum of their covalent radii plus 0.1 Å, and hollows of different stacking aren't told apart.", "search": "The learned potential PET-MAD began 18 scans and 40 guesses with the bonds half made, and refined the lowest, which it also tried at 24 other places. Another learned potential climbed from 32 copies of the lowest tops. DFT tried 3 of the lowest paths, and a lower one may exist. Moves between sites and conformers are taken to be faster than the step. One calculator jumped between all these structures, which is the likely cause of any warning on its trajectory's energy.", "known_errors": ["Against 15 barriers of small molecules on Ru, Rh, Ir and NiAl, derived from measurements (three are those of functionals that match molecular beams, one of them RPBE), the mean absolute error was 0.41 eV (46% of the mean size) in rev-vdW-DF2, 0.50 (55%) in r²SCAN+rVV10, 0.35 (39%) in optB88-vdW and 0.16 (18%) in RPBE. On average rev-vdW-DF2 put the 7 from the gas 0.56 eV (77%) too low, the 5 splittings on the surface 0.29 eV (31%) too low and the 3 recombinations 0.28 eV (22%) too high. In rev-vdW-DF2, 29 differences between them of over 0.2 eV (0.87 on average) were 58% off, and 86% had the right sign. So rev-vdW-DF2 missed our pass mark (0.2 eV and 25%, with differences under 50% off and 85% right in sign). RPBE met it. Trends between faces are barely tested. No measured case had a halogen, a precursor or a large ligand, or was on Mo or a silicide.", "A random 162 steps were searched again on PET-MAD alone, about three times as hard and from another seed. In rev-vdW-DF2 its top was over 0.1 eV lower (about 14% of a typical barrier) in 24, and that much higher in 11. Only 10 of the lower ones were converged saddles that lead to the products, and those were at most 0.5 eV lower.", "As a test of the program alone, VASP made r²SCAN+rVV10 single points on the same structures for 1099 steps of smaller fragments without spin. Its barriers differed from our DFT code's by a mean 0.004 eV (0.6% of their mean size), and by at most 0.03."], "outcome": "The top is a saddle that was converged on DFT's forces, with a negative curvature along its mode. DFT relaxations from its two sides gave the structures before and after it. Those could stop at 0.05 eV/Å, so either may be a shelf and no true minimum.", "top_above_the_reactants_eV": {"rev-vdW-DF2": 0.3, "r²SCAN+rVV10": 0.33, "optB88-vdW": 0.34, "RPBE": 0.22, "range": "0.12 eV, 40% of their mean size (0.04 eV without RPBE)"}, "reaction_energy_eV": {"rev-vdW-DF2": -0.35, "r²SCAN+rVV10": -0.34, "optB88-vdW": -0.33, "RPBE": -0.52, "range": "0.19 eV, 49% of their mean size (0.02 eV without RPBE)", "signs": "agree"}, "rates": {"about": "By transition-state theory, at kT/h over the highest in free energy of the top and the two sides, with no tunnelling, diffusion or count of equivalent paths. Where two fragments meet, a constant is per site, and is to be multiplied by both coverages. The adsorbate's atoms vibrate harmonically on a rigid slab, with imaginary modes and those under 50 cm⁻¹ raised to that, which understates the entropy of what is loosely bound.", "°C": [200, 300, 400], "forward": {"rev-vdW-DF2_zero_point_change_to_the_top_eV": -0.13, "rev-vdW-DF2_prefactor_over_the_top_at_300_°C_per_s": "2.2e+13", "log10_rate_constant_per_s": {"rev-vdW-DF2": [11.4, 11.8, 12.1], "r²SCAN+rVV10": [11.2, 11.6, 11.9], "optB88-vdW": [11.1, 11.5, 11.9], "RPBE": [12.3, 12.6, 12.7], "range": [1.2, 1.1, 0.8], "range_without_RPBE": [0.3, 0.3, 0.2]}}, "backward": {"rev-vdW-DF2_zero_point_change_to_the_top_eV": -0.02, "rev-vdW-DF2_prefactor_over_the_top_at_300_°C_per_s": "4.8e+12", "log10_rate_constant_per_s": {"rev-vdW-DF2": [5.9, 7.2, 8.0], "r²SCAN+rVV10": [5.7, 7.0, 7.9], "optB88-vdW": [5.7, 7.0, 7.9], "RPBE": [4.9, 6.3, 7.3], "range": [1.0, 0.9, 0.7], "range_without_RPBE": [0.2, 0.2, 0.1]}}}, "in_rev-vdW-DF2": {"apart": {"CH3C(CH2)O*": "C to 2 Ru; C to 1 Ru; O to 2 Ru", "CH3C(CH)O*": "C to 2 Ru; O to 1 Ru", "H*": "H to 3 Ru"}, "along_the_path": {"before": {"eV_against_the_top_on_the_structures_mesh": -0.28, "parting_C1–H2_Å": 1.16, "bonded": "C to 2 Ru; H to 1 Ru; C to 1 Ru; O to 1 Ru"}, "top": {"eV_against_the_top_on_the_structures_mesh": 0.0, "parting_C1–H2_Å": 1.59, "bonded": "C to 2 Ru; H to 1 Ru; C to 1 Ru; O to 1 Ru"}, "after": {"eV_against_the_top_on_the_structures_mesh": -0.59, "parting_C1–H2_Å": 2.93, "bonded": "C to 2 Ru; H to 3 Ru; O to 1 Ru"}}, "at_the_top": {"bonds_to_the_slab_Å": {"C1–Ru(s)": [2.09, 2.21], "H2–Ru(s)": [1.67], "C4–Ru(s)": [2.52], "O9–Ru(s)": [2.06]}, "own_bonds_Å": {"C1–H3": 1.11, "C1–C4": 1.44, "C4–C5": 1.5, "C5–H6": 1.1, "C5–H7": 1.1, "C5–H8": 1.1, "C4–O9": 1.31}, "bader_charge_e": -0.6, "bader_charges_e": {"C1": -0.32, "H2": -0.03, "H3": 0.04, "C4": 0.66, "C5": 0.03, "H6": 0.02, "H7": 0.04, "H8": 0.03, "O9": -1.06}, "work_function_eV": {"clean": 5.3, "with_it": 4.69}, "d_band_centre_of_the_bonded_atoms_when_clean_eV": -1.46, "largest_move_of_a_slab_atom_Å": 0.08, "wavenumbers_cm-1": "827i 56 107 143 160 244 275 335 416 531 548 628 839 866 972 989 1089 1272 1307 1345 1413 1428 1807 2891 2936 3005 3042", "structure_Å": "C1 0.00 0.00 1.69; H2 -1.08 1.17 1.72; H3 0.83 0.45 2.27; C4 -0.59 -1.15 2.32; C5 0.07 -1.82 3.49; H6 1.14 -1.58 3.55; H7 -0.06 -2.91 3.42; H8 -0.43 -1.49 4.42; O9 -1.81 -1.52 2.05; Ru(s) 0.44 -1.38 0.03; Ru(s) -0.91 0.97 0.07; Ru(s) -2.28 -1.43 0.04"}}, "run_times": ["a search for a fragment's poses with the learned potential PET-MAD (73 atoms): 377 s on 16 vCPUs (AMD EPYC).", "a search for a step's saddles with the learned potential PET-MAD (73 atoms): 1,302 s on 16 vCPUs (AMD EPYC).", "rev-vdW-DF2 search for a saddle and its ends in our DFT code, with the learned potential PET-MAD choosing the steps, 2 runs (73 atoms): 587 to 692 s each on 16 vCPUs (AMD EPYC).", "rev-vdW-DF2 relaxation of a slab in our DFT code (64 atoms): 29 s on 16 vCPUs (AMD EPYC).", "rev-vdW-DF2 single point on a slab in our DFT code, with a search for lower electronic states, 3 runs (64 to 73 atoms): 18 to 351 s each on 16 vCPUs (AMD EPYC).", "r²SCAN+rVV10 single point on a slab in our DFT code, with a search for lower electronic states, 2 runs (64 to 73 atoms): 115 to 157 s each on 16 vCPUs (AMD EPYC).", "optB88-vdW single point on a slab in our DFT code, with a search for lower electronic states, 2 runs (64 to 73 atoms): 35 to 70 s each on 16 vCPUs (AMD EPYC).", "RPBE single point on a slab in our DFT code, with a search for lower electronic states, 2 runs (64 to 73 atoms): 31 to 54 s each on 16 vCPUs (AMD EPYC).", "searches for saddles and their ends with a learned potential, and not DFT (73 atoms): 16 s on one shared H100.", "rev-vdW-DF2 force constants of an adsorbate by finite differences in our DFT code, 2 runs (73 atoms): 477 to 548 s each on 16 vCPUs (AMD EPYC, Intel Xeon)."]}